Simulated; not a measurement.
{"formula": "Rb2NaAl6F21", "space_group": "C2", "property": "point defect", "of": {"defect": "Ba on Rb's site"}, "method": {"name": "HSE06 supercell at one k-point, with the atoms held where r²SCAN left them after a search in PBEsol, and corrected for its size", "program": "VASP 6.6.1, with our DFT code for the band gap and the permittivities, and pydefect 0.10.1 for the correction"}, "notes": ["Only the nearest neighbours are listed, so longer bonds may be left out.", "The remaining notes are on the crystal's structure and ground state.", "The gap of a halide in r²SCAN is typically 25 to 35% too narrow, by our tests."], "caution": "Some of these results are doubtful; see the notes after them.", "values": {"host_band_gap_eV": 9.56, "stable_charges": [1, 0], "further_charges_may_be_stable": true, "transition_levels": [{"charges": "+1/0", "above_valence_band_eV": null, "below_conduction_band_eV": null}]}, "structure": {"cell": {"a": 12.044, "b": 6.976, "c": 10.148, "beta": 113.19}, "sites": [["Rb", "4c", 0.1369, 0, 0.9066], ["Na", "2a", 0, 0.4787, 0], ["Al", "4c", 0.0635, 0.4653, 0.6909], ["Al", "4c", 0.1867, 0.7162, 0.3069], ["Al", "4c", 0.1867, 0.2156, 0.3099], ["F", "2b", 0, 0.5127, 0.5], ["F", "4c", 0.0347, 0.6492, 0.2863], ["F", "4c", 0.0525, 0.2841, 0.3395], ["F", "4c", 0.1076, 0.224, 0.1252], ["F", "4c", 0.1231, 0.4226, 0.8757], ["F", "4c", 0.1454, 0.9649, 0.3118], ["F", "4c", 0.1401, 0.7172, 0.12], ["F", "4c", 0.1603, 0.2835, 0.6642], ["F", "4c", 0.1754, 0.6498, 0.7119], ["F", "4c", 0.2305, 0.7047, 0.4989], ["F", "4c", 0.2308, 0.4658, 0.3133]], "relaxed_in": "r²SCAN", "starting_structure": "a calculated one from the Open Quantum Materials Database"}, "ground_state": {"method": "r²SCAN", "program": "our DFT code", "energy_above_hull_meV_per_atom": 1, "magnetic_order": "none"}, "notes_on_the_results": {"notes": ["By its imaginary polar vibration the perfect crystal would distort at 0 K, and these numbers are for the undistorted form.", "Charges from +1 to −1 were calculated, in a supercell of 90 atoms whose images lie 10.1 Å apart. There, at one mean-value k-point, away from Γ, VASP relaxed ten defect structures with PBEsol, and then, with r²SCAN, the best at each charge that the defect held. A relaxation stops, often at its first step in the second functional, once it is predicted to gain under 4 meV more in the first or 8 meV in the second, and that gain is counted. One that runs out of steps may have up to 50 meV left. The size correction (after Kumagai and Oba) uses a static permittivity taken as 4.8 to 11.7 by axis. In our DFT code's perturbation theory with r²SCAN a polar vibration is imaginary, at 25i cm⁻¹, so the crystal has no static permittivity of its own, and that vibration is taken as real and very soft.", "VASP then ran HSE06 on two of the defect's structures and on the perfect cell, with the atoms held. Those are the states that were stable in r²SCAN or might become so, and the hybrid hasn't tested any other charge. The valence-band top is the perfect cell's highest level, moved by r²SCAN's step from its k-point to the true top, and the gap of 9.6 eV is HSE06's by our DFT code.", "As the Fermi level rises through the gap, the defect's charge goes from +1 to 0. (+1/0) isn't settled: at a charge of 0, the study in r²SCAN, with self-interaction taken out, traps its electron, and the hybrid binds it less than that study does, and by under 0.6 eV if at all, on a structure from that study. It isn't known whether the defect can turn negative.", "Counting from the valence-band top, the study from r²SCAN's energies, in the same gap, has (+1/0) at 8.31 eV. That study's energy at a charge of 0 isn't plain r²SCAN's, whose self-interaction tends to spread a carrier. The trapped electron's energy is taken from its orbital, as calculated in the same structure without that carrier.", "At a charge of +1, it has 12 F at 2.65 to 3.42 Å, where Rb had 12 F at 2.85 to 3.30 Å.", "With self-interaction taken out, the study in r²SCAN traps an electron 1.26 eV from the conduction-band bottom, at a charge of 0. Methods can differ by half an eV or more on such a carrier, even on one structure.", "At a charge of −1 the extra electrons spread widely from each of the search's usual starting structures that settled in PBEsol, whose conduction band lies too low. So four distorted starting structures were relaxed again at a k-point where that band lies 0.80 eV higher. None gave a settled structure with those electrons localised in the gap. A DX centre isn't ruled out.", "These further numbers aren't settled. A state at a charge of 0 isn't counted, since a carrier is bound less than in r²SCAN with its self-interaction taken out. If it is counted, then by HSE06's own states, at +1 and 0, (+1/0) lies 0.27 eV below the conduction-band bottom.", "No starting structure put a second electron into the first one's distortion, so a state with two may lie lower than any here, which would deepen its level or add one.", "HSE06 often makes so wide a gap too narrow, by a few tenths of an eV or, in the widest, by over 2 eV, so levels may lie further from one edge or both than is given, and one just inside the true gap may be missed."], "on_the_method": {"known_error": "Twenty donors' levels were 0.13 eV from measured ones on average, but the eight deeper than 0.1 eV were 0.3 off and the worst 1.2."}}, "run_times": {"this_property": ["Our DFT code, r²SCAN single point (30 atoms, 24 k-points): 16 s on 4 vCPUs (Intel Xeon).", "Our DFT code, HSE06 single point with band energies (30 atoms, 15 k-points, bands at 1 k-point): 95 s on 16 vCPUs (Intel Xeon).", "Our DFT code, r²SCAN single point with band energies (30 atoms, 63 k-points, bands at 4 k-points): 8 s on 16 vCPUs (AMD EPYC).", "Our DFT code, r²SCAN DFPT Γ-point phonons, permittivity and Born charges with their ground state (30 atoms, 24 k-points, further k-points of its own for the field's response): 1.7 min on 16 vCPUs (Intel Xeon).", "pydefect, finite-size charge corrections, 18 runs: 2 to 4 s each on 4 vCPUs, summing to 42 s.", "Its runs, timed or not, include those on the perfect crystal, and the semilocal search for the defect's structures."]}}